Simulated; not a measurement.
{"series": "H on As's site in different crystals, at a charge of +2, as a scatterer of heat", "what_changes": "the host, in order of its own conductivity", "about": "These values are gathered from the members' own records, and the series may have further members that aren't given here. A pair of members is compared in the methods that have both. The methods disagree on it if two put it in opposite orders, each by more than any stated margin, and it's otherwise too close to tell if one is within that margin. Signs are counted likewise. A percentage is null where the mean size is within the margin. Agreement between methods doesn't show that they're right.", "quantities": [{"quantity": "the thermal resistivity that 1e20 defects per cm³ add at 300 K, in m K/kW", "methods_and_checks": ["Each value is from VASP's force constants in that method, our T-matrix for one defect, and phono3py's Boltzmann equation, with our own sum over the three lowest branches. HSE06 and PBEsol take part of their force constants from r²SCAN, so the three aren't independent. Scattering by free carriers is left out, and for dopants that give them the measured added resistivity is typically four times r²SCAN's. For other impurities r²SCAN's is typically off by a factor of 1.6, either way. Both missed our pass mark of 1.5. Defects nearly always lower the conductivity, so the tally of signs says little here."], "members": [{"member": "InAs", "note": "In r²SCAN the guest has moved 1.0 Å off the site of the As that it replaces, so it isn't a plain substitution, and is more like an interstitial beside a vacancy.", "r²SCAN": 66.2, "HSE06": 60.0, "PBEsol": 75.4}, {"member": "GaAs", "note": "It's rough in every method, for a reason that its own record gives. In r²SCAN the guest has moved 0.7 Å off the site of the As that it replaces, so it isn't a plain substitution.", "r²SCAN": 44.0, "HSE06": 41.3, "PBEsol": 57.8}, {"member": "AlAs", "note": "In r²SCAN the guest has moved 1.0 Å off the site of the As that it replaces, so it isn't a plain substitution.", "r²SCAN": 28.9, "HSE06": 29.6, "PBEsol": 34.3}], "agreement": {"all methods": {"on_each_member's_sign": {"agree": 3, "disagree": 0}, "on_each_pair's_order": {"agree": 3, "disagree": 0}}, "HSE06 against r²SCAN": {"on_each_member's_sign": {"agree": 3, "disagree": 0}, "on_each_pair's_order": {"agree": 3, "disagree": 0}, "mean_difference": -2.73, "mean_absolute_difference_as_percent_of_the_mean_size": 6.9, "mean_absolute_difference_in_changes_between_members_as_percent_of_their_mean_size": 18.5}, "PBEsol against r²SCAN": {"on_each_member's_sign": {"agree": 3, "disagree": 0}, "on_each_pair's_order": {"agree": 3, "disagree": 0}, "mean_difference": 9.47, "mean_absolute_difference_as_percent_of_the_mean_size": 20.4, "mean_absolute_difference_in_changes_between_members_as_percent_of_their_mean_size": 22.5}}}, {"quantity": "the fall in the conductivity, as a mean over directions, at 300 K with 1e20 defects per cm³, in per cent", "methods_and_checks": ["Each value is from VASP's force constants in that method, our T-matrix for one defect, and phono3py's Boltzmann equation, with our own sum over the three lowest branches. HSE06 and PBEsol take part of their force constants from r²SCAN, so the three aren't independent. Scattering by free carriers is left out, and for dopants that give them the measured added resistivity is typically four times r²SCAN's. For other impurities r²SCAN's is typically off by a factor of 1.6, either way. Both missed our pass mark of 1.5. Defects nearly always lower the conductivity, so the tally of signs says little here."], "members": [{"member": "InAs", "note": "In r²SCAN the guest has moved 1.0 Å off the site of the As that it replaces, so it isn't a plain substitution, and is more like an interstitial beside a vacancy.", "r²SCAN": 62.6, "HSE06": 63.0, "PBEsol": 61.9}, {"member": "GaAs", "note": "It's rough in every method, for a reason that its own record gives. In r²SCAN the guest has moved 0.7 Å off the site of the As that it replaces, so it isn't a plain substitution.", "r²SCAN": 65.5, "HSE06": 66.0, "PBEsol": 68.1}, {"member": "AlAs", "note": "In r²SCAN the guest has moved 1.0 Å off the site of the As that it replaces, so it isn't a plain substitution.", "r²SCAN": 74.3, "HSE06": 74.7, "PBEsol": 70.8}], "agreement": {"margin": 1.0, "all methods": {"on_each_member's_sign": {"agree": 3, "disagree": 0}, "on_each_pair's_order": {"agree": 3, "disagree": 0}}, "HSE06 against r²SCAN": {"on_each_member's_sign": {"agree": 3, "disagree": 0}, "on_each_pair's_order": {"agree": 3, "disagree": 0}, "mean_difference": 0.433, "mean_absolute_difference_as_percent_of_the_mean_size": 0.6, "mean_absolute_difference_in_changes_between_members_as_percent_of_their_mean_size": 0.9}, "PBEsol against r²SCAN": {"on_each_member's_sign": {"agree": 3, "disagree": 0}, "on_each_pair's_order": {"agree": 3, "disagree": 0}, "mean_difference": -0.533, "mean_absolute_difference_as_percent_of_the_mean_size": 3.4, "mean_absolute_difference_in_changes_between_members_as_percent_of_their_mean_size": 52.1}}}, {"quantity": "the guest's mean stiffness against being moved alone, as a change in per cent from that of the atom that it replaces", "methods_and_checks": ["Each value is from VASP's force constants in that method, our T-matrix for one defect, and phono3py's Boltzmann equation, with our own sum over the three lowest branches. HSE06 and PBEsol take part of their force constants from r²SCAN, so the three aren't independent. Scattering by free carriers is left out, and for dopants that give them the measured added resistivity is typically four times r²SCAN's. For other impurities r²SCAN's is typically off by a factor of 1.6, either way. Both missed our pass mark of 1.5."], "members": [{"member": "InAs", "note": "In r²SCAN the guest has moved 1.0 Å off the site of the As that it replaces, so it isn't a plain substitution, and is more like an interstitial beside a vacancy.", "r²SCAN": -83.0, "HSE06": -84.0, "PBEsol": -82.0}, {"member": "GaAs", "note": "It's rough in every method, for a reason that its own record gives. In r²SCAN the guest has moved 0.7 Å off the site of the As that it replaces, so it isn't a plain substitution.", "r²SCAN": -65.0, "HSE06": -66.0, "PBEsol": -68.0}, {"member": "AlAs", "note": "In r²SCAN the guest has moved 1.0 Å off the site of the As that it replaces, so it isn't a plain substitution.", "r²SCAN": -81.0, "HSE06": -82.0, "PBEsol": -81.0}], "agreement": {"margin": 2.0, "all methods": {"on_each_member's_sign": {"agree": 3, "disagree": 0}, "on_each_pair's_order": {"agree": 2, "disagree": 0, "too_close_to_tell": 1}}, "HSE06 against r²SCAN": {"on_each_member's_sign": {"agree": 3, "disagree": 0}, "on_each_pair's_order": {"agree": 2, "disagree": 0, "too_close_to_tell": 1}, "mean_difference": -1.0, "mean_absolute_difference_as_percent_of_the_mean_size": 1.3, "mean_absolute_difference_in_changes_between_members_as_percent_of_their_mean_size": 0.0}, "PBEsol against r²SCAN": {"on_each_member's_sign": {"agree": 3, "disagree": 0}, "on_each_pair's_order": {"agree": 2, "disagree": 0, "too_close_to_tell": 1}, "mean_difference": -0.667, "mean_absolute_difference_as_percent_of_the_mean_size": 1.7, "mean_absolute_difference_in_changes_between_members_as_percent_of_their_mean_size": 22.2}}}]}